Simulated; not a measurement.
{"formula": "Y3Zn2In2", "space_group": "C2/m", "property": "Bader charges", "method": {"name": "r²SCAN, with Bader's analysis of the density", "program": "our DFT code", "known_error": "In our tests on over 100 crystals, our DFT code's and VASP's mean charges of an element differed by 0.01 e in the median, and by about 0.3 e at most, in perchlorates, where our DFT code's match a calculation with all the electrons."}, "notes": ["Sites are numbered by element in the order of the structure's list, and are given only where an element's atoms differ by 0.05 e or more.", "A Bader charge is not an oxidation state: in a salt it's usually smaller, and in an alloy it also counts how the atoms share the space.", "Our own script averages the atoms' charges, and gives any maximum of the density on a bond between two like atoms of a non-metal or metalloid to those atoms.", "Electrons between the atoms, as in an electride, count as an atom's unless the density has a maximum there."], "structure": {"cell": {"a": 11.042, "b": 4.434, "c": 7.447, "beta": 108.23}, "sites": [["Y", "2a", 0, 0, 0], ["Y", "4i", 0.1674, 0, 0.639], ["Zn", "4i", 0.3104, 0, 0.0458], ["In", "4i", 0.4557, 0, 0.6799]], "relaxed_in": "r²SCAN", "starting_structure": "a calculated one from the Alexandria database"}, "values": {"mean_charges_e": {"Y": 1.56, "Zn": -0.81, "In": -1.53}, "charges_of_unlike_sites_e": {"Y1": 1.61, "Y2": 1.54}, "mean_basin_volumes_Å3": {"Y": 18.3, "Zn": 23.0, "In": 36.2}}, "ground_state": {"method": "r²SCAN", "program": "our DFT code", "energy_above_hull_meV_per_atom": 54, "magnetic_order": "none"}, "run_times": {"this_property": ["Our DFT code, r²SCAN single point with Bader charges (7 atoms, 576 k-points): 14 s on 16 vCPUs (AMD EPYC)."]}}